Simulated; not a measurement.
{"step": "IrF* → Ir* + F*", "covered_by": "CO*, 8 in the cell, or 7.3 a nm²", "face": "Ir(211)", "about": "Part of a network of reactions for the thermal atomic layer deposition of Ir on itself. The slab was cut from the crystal at rev-vdW-DF2's lattice (a = 3.859 Å), and is 8.5 Å thick, with its lowest 50% of atoms held. It has (111) terraces three atoms wide, between (100) steps. In rev-vdW-DF2's tests of this slab with Cl, CO and an adatom, a finer k-mesh than the energies' moved an energy of adsorption by up to 0.008 eV (0.4%), a wider cell (where the site was the same) by 0.009 eV (0.5%), and more held layers by 0.02 eV (1.2%), where the percentages are of those energies' mean size.", "method": "Plane-wave PAW DFT in our DFT code. rev-vdW-DF2 made the structures and vibrations, from starts that learned potentials proposed, and r²SCAN+rVV10, optB88-vdW and RPBE are single points on those structures. optB88-vdW is close kin to rev-vdW-DF2, so their agreement shows little. RPBE has no dispersion, so it binds large fragments too weakly, to the slab and to each other. A star marks what is adsorbed. Energies are electronic, with no zero-point energy unless they say so. PET-MAD ran with D3 dispersion. The slab is Ir72, with its lowest 36 atoms held, in a cell of 1.09 nm² by 25 Å, with a dipole correction. Its k-mesh is 2×2 shifted for structures and 3×3 shifted for energies, which are extrapolated from a Gaussian smearing of 0.2 eV. Each energy had a search for lower electronic states. rev-vdW-DF2's also tested for a magnet, and the other methods have spin only where it found one. In a bond or a structure the slab's atoms are marked (s) and the layer's (l), and z is from the slab's highest atom under the layer alone. Atoms count as bonded within 1.22 times the sum of their covalent radii plus 0.1 Å, and hollows of different stacking aren't told apart. Wavenumbers are with the slab held still, so by the reduced mass the stretch of a bond to one of its atoms is too low, by up to about half where that atom is much the lighter. The layer is held still too, so the stretch of a heavy atom's bond to one of its light atoms can be several times too low. The layer's copies are spectators, and whatever the equation names is added to them. Every structure has that same count, which stay whole on the slab but are arranged anew, and its energy is taken against the layer alone, as its own search arranged it, which needn't be the lowest way. What is added can squeeze the spectators into the rest of a small cell, which can cost more than on a wide face at this coverage. Only a metal atom that is added, bare or in a complex, may bond to spectators, and not if one of its ligands is their like. Any other bond to one counts as another species, and so as another step. Whether such a layer would form, or last at a process's temperature, isn't tested here. Each reactant and product is at its lowest found, in a cell of its own with the whole layer.", "the_layer_alone_in_rev-vdW-DF2": {"copies_by_their_bonds": {"C to 1 Ir": 8}}, "search": "The learned potential PET-MAD began 18 scans and 40 guesses with the bonds half made, tried tops in 64 further arrangements of the spectators, and refined the lowest. DFT tried 3 of its lowest paths, and a lower one may exist. Moves between sites, of the spectators too, are taken to be faster than the step.", "known_errors": ["Against 15 barriers of small molecules on Ru, Rh, Ir and NiAl, derived from measurements (three are those of functionals that match molecular beams, one of them RPBE), the mean absolute error was 0.41 eV (46% of the mean size) in rev-vdW-DF2, 0.50 (55%) in r²SCAN+rVV10, 0.35 (39%) in optB88-vdW and 0.16 (18%) in RPBE. On average rev-vdW-DF2 put the 7 from the gas 0.56 eV (77%) too low, the 5 splittings on the surface 0.29 eV (31%) too low and the 3 recombinations 0.28 eV (22%) too high. In rev-vdW-DF2, 29 differences between them of over 0.2 eV (0.87 on average) were 58% off, and 86% had the right sign. So rev-vdW-DF2 missed our pass mark (0.2 eV and 25%, with differences under 50% off and 85% right in sign). RPBE met it. Trends between faces are barely tested. No measured case had a halogen, a precursor or a large ligand, or was on Mo or a silicide.", "In all 26 whole reactions that were checked against tabulated enthalpies (of metal halides, carbonyls and RuO₄), all four methods put the way from the gaseous precursor to the film too far uphill, by a mean 1.6 to 1.9 eV a molecule (47% to 57% of the mean size). Their spread doesn't show this error, and how it's shared among the steps is unknown.", "That check is of clean faces. Among spectators only two values were checked, water's binding among O on Ru and CO's barrier to burning among O on Rh (with 0.44 of a layer, against the measured 0.5), and the mean absolute error was 0.18 eV (20% of the mean size) in rev-vdW-DF2, 0.33 (37%) in r²SCAN+rVV10, 0.18 (21%) in optB88-vdW and 0.27 (30%) in RPBE. These are too few for a pass.", "A lower arrangement may exist. A fragment that is no step's reactant has seldom had such a start.", "Of 161 random states and tops on covered faces, a search twice as long from another seed found one lower by over 0.1 eV for 29 (18%), by 1.12 eV at most, and only a higher one for 25. It found one for 1 of the 2 that had none.", "In 14 random cases with no spin in the narrower cells, VASP's r²SCAN+rVV10 gave the saddles' heights over their two ends within 0.008 eV of this program's on average (1.0% of their mean size), and 0.04 eV at worst."], "outcome": "The top is a saddle that was converged on DFT's forces, with a negative curvature along its mode. DFT relaxations from its two sides gave the structures before and after it. Those could stop at 0.05 eV/Å, so either may be a shelf and no true minimum.", "top_above_the_reactants_eV": {"covered": {"rev-vdW-DF2": 0.83, "r²SCAN+rVV10": 0.8, "optB88-vdW": 0.82, "RPBE": 0.88, "range": "0.08 eV, 10% of their mean size (0.03 eV without RPBE)"}, "clean": {"rev-vdW-DF2": 0.82, "r²SCAN+rVV10": 0.81, "optB88-vdW": 0.8, "RPBE": 0.88}}, "top_above_the_products_eV": {"covered": {"rev-vdW-DF2": 0.21, "r²SCAN+rVV10": 0.19, "optB88-vdW": 0.22, "RPBE": 0.23, "range": "0.04 eV, 19% of their mean size (0.03 eV without RPBE)"}, "clean": {"rev-vdW-DF2": 0.42, "r²SCAN+rVV10": 0.47, "optB88-vdW": 0.41, "RPBE": 0.36}}, "reaction_energy_eV": {"covered": {"rev-vdW-DF2": 0.63, "r²SCAN+rVV10": 0.6, "optB88-vdW": 0.6, "RPBE": 0.65, "range": "0.05 eV, 8% of their mean size (0.03 eV without RPBE)", "signs": "agree"}, "clean": {"rev-vdW-DF2": 0.41, "r²SCAN+rVV10": 0.34, "optB88-vdW": 0.38, "RPBE": 0.52}}, "rise_of_the_top_from_the_clean_face_eV": {"rev-vdW-DF2": 0.52, "r²SCAN+rVV10": 0.51, "optB88-vdW": 0.47, "RPBE": 0.85, "range": "0.38 eV, 65% of their mean size (0.05 eV without RPBE)", "signs": "agree"}, "rates": {"about": "By transition-state theory, at kT/h over the highest in free energy of the top and the two sides, with no tunnelling, diffusion or count of equivalent paths. Where two fragments meet, a constant is per site, and is to be multiplied by both coverages. The adsorbate's atoms vibrate harmonically on a rigid slab, with imaginary modes and those under 50 cm⁻¹ raised to that, which understates the entropy of what is loosely bound. They leave out the layer's own vibrations and the entropy of its arrangements.", "°C": [200, 300, 400], "forward": {"rev-vdW-DF2_zero_point_change_to_the_top_eV": -0.01, "rev-vdW-DF2_prefactor_over_the_top_at_300_°C_per_s": "1.1e+12", "log10_rate_constant_per_s": {"rev-vdW-DF2": [3.2, 4.8, 5.8], "r²SCAN+rVV10": [3.6, 5.1, 6.1], "optB88-vdW": [3.4, 4.9, 6.0], "RPBE": [2.7, 4.4, 5.5], "range": [0.9, 0.7, 0.6], "range_without_RPBE": [0.4, 0.3, 0.3]}}, "backward": {"rev-vdW-DF2_zero_point_change_to_the_top_eV": -0.01, "rev-vdW-DF2_prefactor_over_the_top_at_300_°C_per_s": "3.2e+12", "log10_rate_constant_per_s": {"rev-vdW-DF2": [10.4, 10.8, 11.1], "r²SCAN+rVV10": [10.5, 10.9, 11.1], "optB88-vdW": [10.3, 10.7, 11.0], "RPBE": [10.2, 10.6, 10.9], "range": [0.3, 0.3, 0.2], "range_without_RPBE": [0.2, 0.2, 0.1]}}}, "in_rev-vdW-DF2": {"apart": {"IrF*": "Ir to 5 Ir", "Ir*": "Ir to 5 Ir", "F*": "F to 1 Ir"}, "along_the_path": {"before": {"eV_against_the_top_on_the_structures_mesh": -0.84, "parting_Ir1–F2_Å": 1.9, "bonded": "Ir to 5 Ir"}, "top": {"eV_against_the_top_on_the_structures_mesh": 0.0, "parting_Ir1–F2_Å": 2.68, "bonded": "Ir to 5 Ir; F to 1 Ir"}, "after": {"eV_against_the_top_on_the_structures_mesh": -0.05, "parting_Ir1–F2_Å": 3.2, "bonded": "Ir to 5 Ir; F to 1 Ir"}}, "at_the_top": {"bonds_to_the_slab_Å": {"Ir1–Ir(s)": [2.56, 2.56, 2.61, 2.63, 2.65], "F2–Ir(s)": [2.02]}, "bader_charge_e": -0.5, "bader_charges_e": {"Ir1": 0.09, "F2": -0.59}, "work_function_eV": {"the_layer_alone": 6.34, "with_it": 6.36}, "wavenumbers_cm-1": "93i 110 118 153 193 440", "to_the_nearest_spectators_Å": ["F2–C(l) 2.68", "Ir1–C(l) 3.19", "Ir1–C(l) 3.19"], "structure_Å": "Ir1 0.00 0.00 0.61; F2 -0.21 -2.31 1.95; Ir(s) -1.05 0.95 -1.53; Ir(s) 1.10 -0.82 -1.56; Ir(s) 1.37 1.75 -0.79; Ir(s) -2.45 -0.85 0.08; Ir(s) -0.30 -2.51 -0.06; C(l) 1.96 -3.87 1.80; C(l) 3.13 -0.28 1.17; C(l) -2.65 -1.21 1.90"}}, "run_times": ["a search for a fragment's layers with the learned potential PET-MAD (116 atoms): 2,679 s on 16 vCPUs (AMD EPYC).", "anneals by molecular dynamics, and relaxations with a learned potential, and not DFT (88 atoms): 122 s on one shared H100.", "relaxations with a learned potential, and not DFT (88 atoms): 2 s on one shared H100.", "rev-vdW-DF2 relaxation of a slab in our DFT code, 5 runs (88 atoms): 277 to 514 s each on 16 vCPUs (AMD EPYC, Intel Xeon).", "rev-vdW-DF2 single point on a slab in our DFT code, with a search for lower electronic states, 3 runs (88 to 90 atoms): 34 to 729 s each on 16 vCPUs (AMD EPYC, Intel Xeon).", "a search for a fragment's poses with the learned potential PET-MAD (74 atoms): 228 s on 16 vCPUs (Intel Xeon).", "a search for a step's saddles with the learned potential PET-MAD, 2 runs (74 to 90 atoms): 439 to 1,302 s each on 16 vCPUs (AMD EPYC).", "a search for a fragment's poses among spectators with the learned potential PET-MAD (90 atoms): 305 s on 16 vCPUs (AMD EPYC).", "rev-vdW-DF2 search for a saddle and its ends in our DFT code, with the learned potential PET-MAD choosing the steps (90 atoms): 3,389 s on 16 vCPUs (Intel Xeon).", "r²SCAN+rVV10 single point on a slab in our DFT code, with a search for lower electronic states, 2 runs (88 to 90 atoms): 312 to 775 s each on 16 vCPUs (AMD EPYC, Intel Xeon).", "optB88-vdW single point on a slab in our DFT code, with a search for lower electronic states, 2 runs (88 to 90 atoms): 84 to 180 s each on 16 vCPUs (AMD EPYC, Intel Xeon).", "RPBE single point on a slab in our DFT code, with a search for lower electronic states, 2 runs (88 to 90 atoms): 64 to 104 s each on 16 vCPUs (AMD EPYC, Intel Xeon).", "rev-vdW-DF2 force constants of an adsorbate by finite differences in our DFT code (90 atoms): 404 s on 16 vCPUs (Intel Xeon)."]}